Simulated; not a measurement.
{"formula": "C6H14N8O4S2", "space_group": "C2/c", "property": "spin–orbit splittings at the band edges", "method": {"name": "r²SCAN with spin–orbit coupling", "program": "dft", "known_error": "In our tests on 11 semiconductors with no atom heavier than tellurium, r²SCAN's split-off energies were typically 5% under the measured ones (in Carrier and Wei, arXiv:cond-mat/0403409), while its gaps are usually too narrow, and its spin splittings have had only one test against measurement (Sakano et al., arXiv:1205.3005)."}, "notes": ["The bands, and so the gap, were made self-consistent with spin–orbit coupling, with no atom moved.", "The crystal has an inversion, which with time reversal keeps every level twofold, so no band's spins are split.", "Coordinates of k are in the reciprocal axes of the conventional cell.", "The remaining notes are on the crystal's structure and ground state.", "In a crystal of molecules, the gap in r²SCAN+rVV10 was typically 35 to 45% narrower than by G₀W₀ in our tests."], "structure": {"cell": {"a": 10.229, "b": 12.028, "c": 10.678, "beta": 98.17}, "sites": [["C", "8f", 0.0845, 0.1743, 0.0724], ["C", "8f", 0.1354, 0.3756, 0.1011], ["C", "8f", 0.2334, 0.3102, 0.5194], ["H", "8f", 0.0578, 0.0089, 0.1059], ["H", "8f", 0.0856, 0.346, 0.9156], ["H", "8f", 0.1208, 0.0888, 0.2382], ["H", "8f", 0.1301, 0.4876, 0.9606], ["H", "8f", 0.1587, 0.2542, 0.2354], ["H", "8f", 0.1846, 0.4234, 0.283], ["H", "8f", 0.1936, 0.4711, 0.6669], ["O", "8f", 0.1737, 0.3717, 0.4354], ["O", "8f", 0.2323, 0.1629, 0.3668], ["N", "8f", 0.0908, 0.0834, 0.1435], ["N", "8f", 0.1157, 0.4053, 0.9814], ["N", "8f", 0.1244, 0.2683, 0.1408], ["N", "8f", 0.1682, 0.45, 0.1913], ["S", "8f", 0.0324, 0.17, 0.9155]], "relaxed_in": "r²SCAN+rVV10", "starting_structure": "a calculated one from the Materials Cloud three-dimensional crystals database, as copied in the data set Massive Atomic Diversity"}, "values": {"r²SCAN_gap_without_the_coupling_eV": 3.67, "r²SCAN_gap_with_the_coupling_eV": 3.67, "valence_top_at": "near k = (0, 0.33, 0)", "conduction_bottom_at": "near k = (0.1, 0.73, 0.35)", "valence_spin_splitting_meV": 0, "valence_spin_splitting_coefficient_α_eV_Å": 0, "conduction_spin_splitting_meV": 0, "conduction_spin_splitting_coefficient_α_eV_Å": 0}, "ground_state": {"method": "r²SCAN+rVV10", "program": "dft", "energy_above_hull_meV_per_atom": 60, "magnetic_order": "none"}, "notes_on_the_results": {"notes": ["Without the coupling, neither edge is a threefold level that lies clear of the other bands, so no split-off energy is given."]}, "run_times": {"this_property": ["r²SCAN single point, 2 runs (68 atoms): 7 s (18 k-points) and 13 s (63 k-points) on 16 vCPUs (AMD EPYC).", "r²SCAN single point with band energies, 4 runs (68 atoms, 18 k-points): from 11 s (bands at 15 k-points) to 25 s (bands at 60 k-points) on 16 vCPUs (AMD EPYC), summing to 73 s.", "r²SCAN+SOC single point with band energies (68 atoms, 18 k-points, with a search for the band edges over many further k-points): 26 s on 16 vCPUs (AMD EPYC).", "Together these used 32 vCPU-minutes."]}}